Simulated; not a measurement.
{"formula": "Y2Sc3Ir2", "space_group": "C2/m", "property": "Bader charges", "method": {"name": "r²SCAN, with Bader's analysis of the density", "program": "our DFT code", "known_error": "In our tests on over 100 crystals, our DFT code's and VASP's mean charges of an element differed by 0.01 e in the median, and by about 0.3 e at most, in perchlorates, where our DFT code's match a calculation with all the electrons."}, "notes": ["Sites are numbered by element in the order of the structure's list, and are given only where an element's atoms differ by 0.05 e or more.", "A Bader charge is not an oxidation state: in a salt it's usually smaller, and in an alloy it also counts how the atoms share the space.", "Our own script averages the atoms' charges, and gives any maximum of the density on a bond between two like atoms of a non-metal or metalloid to those atoms.", "Electrons between the atoms, as in an electride, count as an atom's unless the density has a maximum there.", "The values leave out spin–orbit coupling."], "caution": "The crystal's structure or ground state is in some doubt; see the notes after the results.", "structure": {"cell": {"a": 11.397, "b": 3.804, "c": 8.359, "beta": 117.1}, "sites": [["Y", "4i", 0.3438, 0, 0.2036], ["Sc", "2a", 0, 0, 0], ["Sc", "4i", 0.1266, 0, 0.4332], ["Ir", "4i", 0.337, 0, 0.7683]], "relaxed_in": "r²SCAN", "starting_structure": "a calculated one from the Alexandria database"}, "values": {"mean_charges_e": {"Y": 1.36, "Sc": 1.09, "Ir": -3.0}, "charges_of_unlike_sites_e": {"Sc1": 1.14, "Sc2": 1.07}, "mean_basin_volumes_Å3": {"Y": 19.5, "Sc": 16.1, "Ir": 37.1}}, "ground_state": {"method": "r²SCAN", "program": "our DFT code", "energy_above_hull_meV_per_atom": 55, "magnetic_order": "antiferromagnetic", "kind_of_order_is_decided_in_this_method": false}, "notes_on_the_results": {"notes": ["The remaining notes are on the crystal's structure and ground state.", "The magnetic order is undecided, since the lowest states are too close to rank with confidence. DFT often gives a metal weak moments that the real one lacks, so this one's may not be real."]}, "run_times": {"this_property": ["Our DFT code, r²SCAN single point with Bader charges, 2 runs (7 atoms, 540 k-points, spin-polarised): 1.8 to 2.1 min each on 16 vCPUs (AMD EPYC)."]}}